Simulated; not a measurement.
{"formula": "TaNi2B2", "space_group": "Cmc2_1", "property": "electric field gradients and quadrupole couplings", "method": {"name": "r²SCAN", "program": "our DFT code", "known_error": "In our tests on 74 crystals, 83 quadrupole couplings of various elements lay typically 10% from the measured ones, and within 25% four times in five, though small ones can be far off."}, "notes": ["The gradients are for atoms at rest. Vzz is the tensor's principal value of largest size. A coupling is the size of eQVzz/h, for the isotope's tabulated quadrupole moment Q (Stone, IAEA, INDC(NDS)-0833, 2021). A site's number counts its element's sites in the structure's order.", "Spin–orbit coupling is left out, which can move the gradients at and beside Ta. In our tests it moved some heavy elements' by next to nothing, and Bi's in Bi₂Se₃ by over half."], "caution": "Some of these results are doubtful; see the notes after them.", "structure": {"cell": {"a": 3.228, "b": 9.584, "c": 6.242}, "sites": [["Ta", "4a", 0, 0.0851, 0], ["Ni", "4a", 0, 0.189, 0.3928], ["Ni", "4a", 0, 0.382, 0.1518], ["B", "4a", 0, 0.2614, 0.6988], ["B", "4a", 0, 0.4341, 0.8095]], "relaxed_in": "r²SCAN", "starting_structure": "a calculated one from the Alexandria database"}, "values": {"sites": {"Ta": {"Vzz_1e21_V_per_m2": -6.11, "asymmetry": 0.71, "isotope": "181Ta", "quadrupole_coupling_size_MHz": 468, "highest_NQR_line_MHz": 95.0}, "Ni1": {"Vzz_1e21_V_per_m2": -1.31, "asymmetry": 0.92, "isotope": "61Ni", "quadrupole_coupling_size_MHz": 5.14, "highest_NQR_line_MHz": 2.91}, "Ni2": {"Vzz_1e21_V_per_m2": -1.23, "asymmetry": 0.32, "isotope": "61Ni", "quadrupole_coupling_size_MHz": 4.82, "highest_NQR_line_MHz": 2.45}, "B1": {"Vzz_1e21_V_per_m2": 0.08, "asymmetry": 0.08, "Vzz_axis": "at 70° to its shortest bond (to B)", "isotope": "11B", "quadrupole_coupling_size_MHz": 0.081, "highest_NQR_line_MHz": 0.041}, "B2": {"Vzz_1e21_V_per_m2": -0.29, "asymmetry": 0.89, "Vzz_axis": "at 32° to its shortest bond (to B)", "isotope": "11B", "quadrupole_coupling_size_MHz": 0.286, "highest_NQR_line_MHz": 0.161}}}, "ground_state": {"method": "r²SCAN", "program": "our DFT code", "energy_above_hull_meV_per_atom": 35, "magnetic_order": "none"}, "notes_on_the_results": {"notes": ["By Löwdin's projections, B1's p orbital along the axis of Vzz holds 0.97 electrons, and the two across it 0.96 each on average; B2's p orbital along the axis of Vzz holds 0.96 electrons, and the two across it 0.95 each on average. These counts move charge from anions to cations, so they compare only between sites with like neighbours, and to about 0.03 electron. In our tests an imbalance of under 0.2 electron followed the gradient poorly.", "The gradient at Ni1 and Ni2 is less sure than the known error says. In our repeats of gradients over 0.3 × 10²¹ V/m² that passed our other checks, our DFT code's and VASP's sizes differed by over a quarter at 17 of 48 sites of Ni and 12 of 44 of Ir, against 4% of all others.", "At Ta, Ni1 and Ni2, a coarser mesh of k-points may change the gradient by up to a quarter, or by 0.04 × 10²¹ V/m² where it is small.", "Where the asymmetry is near 1, Vzz's sign and axis say little.", "The remaining notes are on the crystal's structure and ground state.", "Another structure of this formula, one from Alexandria in space group I4/mmm, lies 15 meV per atom below the crystal."]}, "run_times": {"this_property": ["Our DFT code, r²SCAN single point with electric field gradients, 2 runs (10 atoms): 37 s (1,920 k-points) and 92 s (3,888 k-points) on 16 vCPUs (Intel Xeon).", "Our DFT code, r²SCAN single point (10 atoms, 960 k-points): 42 s on 4 vCPUs (AMD EPYC).", "Together these used 37 vCPU-minutes."]}}